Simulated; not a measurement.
{"formula": "Al11O15N", "space_group": "P1", "property": "point defect", "of": {"defect": "C on N's site"}, "method": {"name": "r²SCAN supercell at one k-point, searched from several starting structures in PBEsol, relaxed in VASP, given its energies by single points in our DFT code, corrected for its size, and set against HSE06's band edges", "program": "VASP 6.6.1 for the supercells' structures, with our DFT code for their energies, our DFT code for the band edges and the permittivity, and pydefect 0.10.1 for the correction", "known_error": "Twenty-four acceptors' levels were 0.26 eV from measured ones on average, and mostly too deep; formation energies were 0.5 eV off for Schottky and Frenkel pairs, nearly all in halides, and a like calculation of neutral oxygen vacancies was 0.8 eV off. All those tests but the oxygen vacancies' had VASP's energies for the supercells, and not our DFT code's. The cells weren't relaxed again in our DFT code, which would usually change the energies only slightly. A capture's relaxation and emission peak are more sensitive to that."}, "notes": ["Charges from +3 to −1 were calculated, in a supercell of 108 atoms whose images lie 11.1 Å apart. There, at one mean-value k-point, away from Γ, VASP relaxed 16 defect structures with PBEsol, and then, with r²SCAN, the best at each charge that the defect held. A relaxation stops, often at its first step in the second functional, once it is predicted to gain under 4 meV more in the first or 8 meV in the second, and that gain is counted. One that runs out of steps may have up to 50 meV left. The size correction (after Kumagai and Oba) uses a static permittivity of 8.5 to 9.1 by axis.", "But for a few atoms, the crystal's cell is nearly 2 copies of a smaller one. The smaller cell's bands and phonon branches are folded into this one's zone, so a gap may be direct, or a state or mode lie at Γ, only by that folding.", "The remaining notes are on the crystal's structure and ground state.", "The gap in r²SCAN is typically 20 to 30% too narrow, by our tests."], "caution": "Some of these results are doubtful; see the notes after them.", "values": {"host_band_gap_eV": 5.96, "stable_charges": [3, 2, 1, 0, -1], "transition_levels": [{"charges": "+3/+2", "above_valence_band_eV": 0.14, "below_conduction_band_eV": 5.82}, {"charges": "+2/+1", "above_valence_band_eV": 1.42, "below_conduction_band_eV": 4.54}, {"charges": "+1/0", "above_valence_band_eV": 1.64, "below_conduction_band_eV": 4.32}, {"charges": "0/-1", "above_valence_band_eV": 3.26, "below_conduction_band_eV": 2.69}], "formation_energy_with_fermi_level_at_valence_band_top_eV": {"+3": null, "+2": -0.6, "+1": null, "0": 2.45, "-1": 5.71}, "formation_energy_with_fermi_level_in_mid_gap_eV": 2.45, "growth_for_these_energies": {"favours_the_defect": "most", "chemical_potentials_from_elements_at_0_K_eV": {"C": 0.0, "N": -2.86}, "in_equilibrium_with": ["the phases into which the crystal would decompose, in its place", "elemental C", "solid AlN from the Materials Project", "solid Al₂O₃ from the Materials Project", "solid Al₄CO₄ from the Materials Project"]}, "unpaired_electrons": {"+3": null, "+2": 1, "+1": null, "0": 1, "-1": 0}, "capture_of_a_carrier": {"charge_before": -1, "captures": "hole", "zero_phonon_line_eV": 3.26, "relaxation_energy_eV": 1.23, "mean_phonon_energy_meV": 83, "huang_rhys_factor": 14.7, "classical_barrier_to_nonradiative_capture_eV": 0.84, "emission_peak_if_radiative_eV": 2.03, "emission_width_at_300_K_eV": 0.78}}, "structure": {"cell": {"a": 5.58, "b": 5.642, "c": 7.872, "alpha": 89.85, "beta": 88.84, "gamma": 89.77}, "sites": [["Al", "1a", 0, 0, 0], ["Al", "1a", 0.0009, 0.4875, 0.0002], ["Al", "1a", 0.0145, 0.2455, 0.6168], ["Al", "1a", 0.0311, 0.7396, 0.3555], ["Al", "1a", 0.2668, 0.2421, 0.2382], ["Al", "1a", 0.2721, 0.7498, 0.7372], ["Al", "1a", 0.5007, 0.745, 0.1191], ["Al", "1a", 0.5196, 0.236, 0.8568], ["Al", "1a", 0.5343, 0.002, 0.4844], ["Al", "1a", 0.5328, 0.4884, 0.4743], ["Al", "1a", 0.7596, 0.7499, 0.738], ["O", "1a", 0.0163, 0.9745, 0.7453], ["O", "1a", 0.0171, 0.5157, 0.7461], ["O", "1a", 0.035, 0.4869, 0.2278], ["O", "1a", 0.0365, 0.9951, 0.2283], ["O", "1a", 0.242, 0.7405, 0.978], ["O", "1a", 0.2484, 0.2436, 0.9927], ["O", "1a", 0.2812, 0.2465, 0.4818], ["O", "1a", 0.283, 0.7342, 0.4968], ["O", "1a", 0.497, 0.4889, 0.245], ["O", "1a", 0.4975, 0.9958, 0.2508], ["O", "1a", 0.5161, 0.5079, 0.7297], ["O", "1a", 0.7531, 0.2488, 0.4987], ["O", "1a", 0.7619, 0.7383, 0.4896], ["O", "1a", 0.7754, 0.7425, 0.9853], ["O", "1a", 0.7877, 0.2458, 0.972], ["N", "1a", 0.5149, 0.9737, 0.727]], "relaxed_in": "r²SCAN", "starting_structure": "a calculated one from the Materials Project"}, "ground_state": {"method": "r²SCAN", "program": "our DFT code", "energy_above_hull_meV_per_atom": 53, "magnetic_order": "none"}, "notes_on_the_results": {"notes": ["Aligned by the mean electrostatic potential, HSE06's valence-band top lies 0.82 eV below r²SCAN's, and its conduction-band bottom 0.07 eV above r²SCAN's, whose gap is 5.06 eV with the supercell's settings. Unless it is said below, a deep level stays put while those edges move, so its depth changes by that edge's shift.", "The formation energies and levels are from single points in our DFT code with r²SCAN, at the same k-point, on the structures that VASP relaxed: the perfect cell's and the defect's at charges of +3, +2, +1, 0 and −1. The elements' energies are our DFT code's too, as the chemical potentials are. The structures, the spins, the orbitals that decide which states count and the relaxation that follows a capture are VASP's. So are r²SCAN's own gap and band edges above, and the energy by which the perfect crystal traps a carrier, which therefore compares only roughly with the energies here.", "At a charge of −1, it has 4 Al at 1.81 to 1.91 Å, where N had 4 Al at 1.80 to 1.92 Å. At a charge of 0, with one unpaired electron and 59% of the atoms' spin on one C, it has 4 Al at 1.86 to 2.00 Å, where N had 4 Al at 1.80 to 1.92 Å. At a charge of +1, it has 1 O at 1.85 Å and 4 Al at 1.89 to 2.18 Å, where N had 4 Al at 1.80 to 1.92 Å, and lies 0.3 Å off the site. At a charge of +2, with one unpaired electron and 66% of the atoms' spin on one C, it has 1 O at 1.59 Å and 2 Al at 1.92 to 2.04 Å, where N had 4 Al at 1.80 to 1.92 Å (of which 2 Al are now 2.12 to 2.51 Å away), and lies 0.6 Å off the site. At a charge of +3, it has 2 O at 1.54 to 1.63 Å and 1 Al at 1.97 Å, where N had 4 Al at 1.80 to 1.92 Å (of which 3 Al are now 2.08 to 3.10 Å away), and lies 1.0 Å off the site.", "These energies put the crystal 53 meV per atom above its competing phases of other formulas, so it is taken as level with them, which narrows the chemical potentials' range or fixes them.", "At a charge of −1 the defect can capture a hole from the valence-band top, which frees 3.26 eV. The atoms then move, by 1.4 amu^½ Å in mass-weighted distance, and give 1.23 eV to phonons, so the emission peaks at 2.03 eV. Of that relaxation, 0.42 eV is the correction for the cell's size, mostly for the ions' polarisation beyond it. The motion and its forces are only those within the cell. By the forces that set off that motion, the phonons' mean energy is 83 meV, and so the Huang–Rhys factor is 15. That makes the band 0.75 eV wide at half its height in the cold, and 0.78 eV at 300 K. The two states' parabolas cross 0.84 eV up, which is the classical barrier to capture without light. Any error in HSE06's gap passes into these energies. Stiff modes rule the phonons' mean energy, so the Huang–Rhys factor is a lower bound. The hole is taken from its band's edge, though by this method it first traps itself in this crystal, by 1.19 eV, which would lower the zero-phonon line by as much. In our tests in GaN, this method's emission peaks were 0.15 to 0.9 eV too low.", "That near the valence-band top, and at so high a charge, (+3/+2) may not lie in the gap at all, given the error of the correction for the cell's size.", "N₂ and O₂ are taken as no richer than at 1000 K and 1 bar, and all else is at 0 K. With the Fermi level near enough to the valence-band top, or less than 0.25 eV below the conduction-band bottom, its energy is below zero, so it would form until it had pushed the Fermi level back. No growth is in equilibrium with so unstable a crystal. Its own atoms' chemical potentials are on average 0.05 eV higher than those that are used, and one element's may be many times that, which would shift the formation energies, but not the levels.", "The size correction reaches 2.0 eV, so the energy at a charge of +3 is less sure. The level (+3/+2) lies inside r²SCAN's own valence band, and would leave the gap if it moved with that edge to HSE06's. By this method, the last hole at a charge of +3 is bound hardly more deeply, if at all, than one that traps itself in the perfect crystal, which gains 1.19 eV with its self-interaction avoided. So it may belong or pass to the host, and that charge may not be stable. The charge +1 came out stable by no more than this method's error, so it may not be stable at all. Only the nearest neighbours are listed, so longer bonds may be left out. HSE06 often makes so wide a gap too narrow, by a few tenths of an eV or, in the widest, by over 2 eV, so levels may lie further from one edge or both than is given, and one just inside the true gap may be missed. The edges' error also passes into the formation energies of charged states, and of those with a shallow or localised carrier.", "With two or more holes, this defect may have a lower structure than the search found, since the atoms around it can then bond or move in more ways than were tried. So the values that this is likeliest to change aren't given, and the others are for the structures that were found."]}, "run_times": {"this_property": ["Our DFT code, r²SCAN single point (27 atoms, 36 k-points): 31 s on 4 vCPUs (Intel Xeon Platinum 8375C).", "Our DFT code, HSE06 single point with band energies (27 atoms, 24 k-points, bands at 1 k-point): 1.7 min on 16 vCPUs (AMD EPYC).", "Our DFT code, r²SCAN single point with band energies (27 atoms, 72 k-points, bands at 4 k-points): 13 s on 16 vCPUs (AMD EPYC).", "Our DFT code, r²SCAN DFPT Γ-point phonons, permittivity and Born charges with their ground state (27 atoms, 36 k-points, further k-points of its own for the field's response): 62 s on 16 vCPUs (AMD EPYC).", "pydefect, finite-size charge corrections, 18 runs: 2 s each on 4 vCPUs (AMD EPYC), summing to 36 s.", "Our DFT code, r²SCAN single point, 6 runs (108 atoms, 1 k-point): from 37 s (charged cell) to 78 s (spin-polarised) on 4 vCPUs (Intel Xeon), summing to 5.1 min.", "Its runs, timed or not, include those on the perfect crystal, and any on an element, but not those behind its hull of competing phases."]}}